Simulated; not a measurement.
{"formula": "Y2MnIr4P3", "space_group": "P-4m2", "property": "band gap", "method": {"name": "HSE06, without phonons or spin–orbit coupling", "program": "dft", "known_error": "In our tests HSE06 closed several narrow gaps, of up to 0.3 eV, and an optical one of 0.75 eV. A zero can also be false where the real crystal has a lower symmetry."}, "notes": ["The run keeps the crystal's symmetry, so it could miss a gap that needs orbitals or charges to order.", "The remaining notes are on the crystal's structure and ground state.", "r²SCAN can give a metal moments that are too large, or that the real one lacks, and can choose the wrong order."], "structure": {"cell": {"a": 4.037, "c": 9.913}, "sites": [["Y", "2g", 0, 0.5, 0.2515], ["Mn", "1a", 0, 0, 0], ["Ir", "1c", 0.5, 0.5, 0.5], ["Ir", "1d", 0, 0, 0.5], ["Ir", "2g", 0, 0.5, 0.8668], ["P", "1b", 0.5, 0.5, 0], ["P", "2g", 0, 0.5, 0.6379]], "relaxed_in": "r²SCAN", "starting_structure": "a calculated one from the Alexandria database"}, "values": {"band_gap_eV": 0.0}, "ground_state": {"method": "r²SCAN", "program": "dft", "energy_above_hull_meV_per_atom": 46, "band_gap_eV": 0.0, "band_gap_with_spin_orbit_eV": 0.0, "magnetic_order": "antiferromagnetic"}, "run_times": {"this_property": ["HSE06 single point with band energies (20 atoms, 75 k-points, bands at 10 k-points, spin-polarised): 89 s on 32 vCPUs (AMD EPYC).", "HSE06 single point (20 atoms, 75 k-points, spin-polarised): 1.7 min on 16 vCPUs (AMD EPYC).", "Together these used 75 vCPU-minutes."]}}